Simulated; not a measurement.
{"fragment": "NH2", "formula": "H2N", "covered_by": "(EtCp)*, 3 in the cell, or 1.6 a nm²", "abbreviations": {"EtCp": "ethylcyclopentadienyl, C7H9"}, "face": "Ir(211)", "about": "Part of a network of reactions for the thermal atomic layer deposition of Ir on itself. The slab was cut from the crystal at rev-vdW-DF2's lattice (a = 3.859 Å), and is 8.5 Å thick, with its lowest 50% of atoms held. It has (111) terraces three atoms wide, between (100) steps. In rev-vdW-DF2's tests of this slab with Cl, CO and an adatom, a finer k-mesh than the energies' moved an energy of adsorption by up to 0.008 eV (0.4%), a wider cell (where the site was the same) by 0.009 eV (0.5%), and more held layers by 0.02 eV (1.2%), where the percentages are of those energies' mean size.", "method": "Plane-wave PAW DFT in our DFT code. rev-vdW-DF2 made the structures and vibrations, from starts that learned potentials proposed, and r²SCAN+rVV10, optB88-vdW and RPBE are single points on those structures. optB88-vdW is close kin to rev-vdW-DF2, so their agreement shows little. RPBE has no dispersion, so it binds large fragments too weakly, to the slab and to each other. A star marks what is adsorbed. Energies are electronic, with no zero-point energy unless they say so. PET-MAD ran with D3 dispersion. The slab is Ir120, with its lowest 60 atoms held, in a cell of 1.82 nm² by 25 Å, with a dipole correction. Its k-mesh is 2×2 shifted for structures and 2×2 shifted for energies, which are extrapolated from a Gaussian smearing of 0.2 eV. Each energy had a search for lower electronic states. rev-vdW-DF2's also tested for a magnet, and the other methods have spin only where it found one. In a bond or a structure the slab's atoms are marked (s) and the layer's (l), and z is from the slab's highest atom under the layer alone. Atoms count as bonded within 1.22 times the sum of their covalent radii plus 0.1 Å, and hollows of different stacking aren't told apart. Wavenumbers are with the slab held still, so by the reduced mass the stretch of a bond to one of its atoms is too low, by up to about half where that atom is much the lighter. The layer is held still too, so the stretch of a heavy atom's bond to one of its light atoms can be several times too low. The layer's copies are spectators, and whatever the equation names is added to them. Every structure has that same count, which stay whole on the slab but are arranged anew, and its energy is taken against the layer alone, as its own search arranged it, which needn't be the lowest way. What is added can squeeze the spectators into the rest of a small cell, which can cost more than on a wide face at this coverage. Only a metal atom that is added, bare or in a complex, may bond to spectators, and not if one of its ligands is their like. Any other bond to one counts as another species, and so as another step. Whether such a layer would form, or last at a process's temperature, isn't tested here.", "the_layer_alone_in_rev-vdW-DF2": {"copies_by_their_bonds": {"C to 1 Ir (×5)": 2, "C to 1 Ir (×4)": 1}}, "known_errors": ["Against 9 binding energies of H, O and small molecules on Ru, Rh and Ir, derived from measurements, the mean absolute error was 0.33 eV (29% of the mean size) in rev-vdW-DF2, 0.49 (43%) in r²SCAN+rVV10, 0.33 (29%) in optB88-vdW and 0.29 (25%) in RPBE. In rev-vdW-DF2, all of them were too strong. RPBE's error is mostly that of NH₃ and two alkanes, which it binds too weakly or not at all. In rev-vdW-DF2, 7 differences between them of over 0.2 eV (0.61 on average) were 25% off, and 100% had the right sign. So rev-vdW-DF2 missed our pass mark (0.2 eV and 25%, with differences under 50% off and 85% right in sign). Trends between faces are barely tested. No measured case had a halogen, a precursor or a large ligand, or was on Mo or a compound.", "That check is of clean faces. Among spectators only two values were checked, water's binding among O on Ru and CO's barrier to burning among O on Rh (with 0.44 of a layer, against the measured 0.5), and the mean absolute error was 0.18 eV (20% of the mean size) in rev-vdW-DF2, 0.33 (37%) in r²SCAN+rVV10, 0.18 (21%) in optB88-vdW and 0.27 (30%) in RPBE. These are too few for a pass.", "A lower arrangement may exist. A fragment that is no step's reactant has seldom had such a start.", "Of 161 random states and tops on covered faces, a search twice as long from another seed found one lower by over 0.1 eV for 29 (18%), by 1.12 eV at most, and only a higher one for 25. It found one for 1 of the 2 that had none.", "In 14 random cases with no spin in the narrower cells, VASP's r²SCAN+rVV10 gave the saddles' heights over their two ends within 0.008 eV of this program's on average (1.0% of their mean size), and 0.04 eV at worst."], "search": "The learned potential PET-MAD relaxed 66 starts, and then 32 changes to the lowest. Some were set aside, as a spectator broke up (10 starts); it bonded to a spectator (3 starts). Another learned potential relaxed the lowest again. DFT relaxed 4 of the proposed structures.", "reaction": "NH3(g) → NH2* + 0.5 H2(g)", "its_energy_eV": {"covered": {"rev-vdW-DF2": -1.11, "r²SCAN+rVV10": -1.23, "optB88-vdW": -1.1, "RPBE": -0.61, "range": "0.62 eV, 61% of their mean size (0.13 eV without RPBE)", "signs": "agree"}, "clean": {"rev-vdW-DF2": -1.3, "r²SCAN+rVV10": -1.43, "optB88-vdW": -1.29, "RPBE": -0.83}}, "rise_from_the_clean_face_eV": {"rev-vdW-DF2": 0.19, "r²SCAN+rVV10": 0.2, "optB88-vdW": 0.18, "RPBE": 0.22, "range": "0.04 eV, 20% of their mean size (0.02 eV without RPBE)", "signs": "agree"}, "in_rev-vdW-DF2": {"bonded": "N to 2 Ir", "bonded_on_the_clean_face": "N to 2 Ir", "bonds_to_the_slab_Å": {"N1–Ir(s)": [2.08, 2.09]}, "own_bonds_Å": {"N1–H2": 1.02, "N1–H3": 1.02}, "bader_charge_e": -0.26, "bader_charges_e": {"N1": -1.0, "H2": 0.37, "H3": 0.38}, "work_function_eV": {"the_layer_alone": 4.12, "with_it": 3.92}, "wavenumbers_cm-1": "94 352 502 670 739 781 1486 3351 3443", "to_the_nearest_spectators_Å": ["H2–H(l) 2.24", "H3–H(l) 3.50", "N1–H(l) 3.90"], "structure_Å": "N1 0.00 0.00 1.47; H2 -0.64 -0.10 2.26; H3 0.95 0.19 1.80; Ir(s) -0.68 1.25 -0.05; Ir(s) -0.14 -1.41 -0.06; H(l) -2.30 -1.52 2.76; H(l) 2.61 3.27 1.87; H(l) -1.05 -3.69 2.22"}, "notes": ["Some of the clean face's values are from a cell of another width."], "run_times": ["a search for a fragment's layers with the learned potential PET-MAD (280 atoms): 9,107 s on 16 vCPUs (Intel Xeon).", "anneals by molecular dynamics, and relaxations with a learned potential, and not DFT (168 atoms): 125 s on one shared H100.", "relaxations with a learned potential, and not DFT, 2 runs (168 to 171 atoms): 2 s each on one shared H100.", "rev-vdW-DF2 relaxation of a slab in our DFT code, 8 runs (168 to 171 atoms): 484 to 1,368 s each on 16 vCPUs (AMD EPYC, Intel Xeon).", "rev-vdW-DF2 single point on a slab in our DFT code, with a search for lower electronic states, 4 runs (168 to 171 atoms): 85 to 568 s each on 16 vCPUs (AMD EPYC, Intel Xeon).", "a search for a fragment's poses with the learned potential PET-MAD (123 atoms): 197 s on 16 vCPUs (AMD EPYC).", "a search for a fragment's poses among spectators with the learned potential PET-MAD (171 atoms): 559 s on 16 vCPUs (AMD EPYC).", "r²SCAN+rVV10 single point on a slab in our DFT code, with a search for lower electronic states, 2 runs (168 to 171 atoms): 485 to 577 s each on 16 vCPUs (Intel Xeon).", "optB88-vdW single point on a slab in our DFT code, with a search for lower electronic states, 2 runs (168 to 171 atoms): 152 to 319 s each on 16 vCPUs (AMD EPYC, Intel Xeon).", "RPBE single point on a slab in our DFT code, with a search for lower electronic states, 2 runs (168 to 171 atoms): 91 to 100 s each on 16 vCPUs (Intel Xeon).", "rev-vdW-DF2 force constants of an adsorbate by finite differences in our DFT code (171 atoms): 1,132 s on 16 vCPUs (Intel Xeon)."]}